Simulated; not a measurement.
{"fragment": "cyclo[CCHCHCHCH]", "formula": "C5H4", "covered_by": "Si*, 28 in the cell, or 20.7 a nm²", "face": "Mo₃Si(110)", "about": "Part of a network of reactions for the thermal atomic layer deposition of Mo3Si on itself. The slab was cut from the crystal at rev-vdW-DF2's lattice (a = 4.891 Å), and is 6.7 Å thick, with its lowest 44% of atoms held and Si outermost. In rev-vdW-DF2 it had the lowest surface energy of 15 endings of 5 low-index faces that aren't polar, each in its smallest cell, at chemical potentials midway between those of the film's equilibria with its two neighbouring solids. In rev-vdW-DF2's tests of this slab with Cl, CO and an adatom, a finer k-mesh than the energies' moved an energy of adsorption by up to 0.008 eV (0.5%), a wider cell (where the site was the same) by 0.005 eV (0.3%), and more held layers by 0.05 eV (3.1%), where the percentages are of those energies' mean size.", "method": "Plane-wave PAW DFT in our DFT code. rev-vdW-DF2 made the structures and vibrations, from starts that learned potentials proposed, and r²SCAN+rVV10, optB88-vdW and RPBE are single points on those structures. optB88-vdW is close kin to rev-vdW-DF2, so their agreement shows little. RPBE has no dispersion, so it binds large fragments too weakly, to the slab and to each other. A star marks what is adsorbed. Energies are electronic, with no zero-point energy unless they say so. PET-MAD ran with D3 dispersion. The slab is Mo48Si24, with its lowest 32 atoms held, in a cell of 1.35 nm² by 27.5 Å, with a dipole correction. Its k-mesh is 2×2 shifted for structures and 3×3 shifted for energies, which are extrapolated from a Gaussian smearing of 0.2 eV. Each energy had a search for lower electronic states. rev-vdW-DF2's also tested for a magnet, and the other methods have spin only where it found one. In a bond or a structure the slab's atoms are marked (s) and the layer's (l), and z is from the slab's highest atom under the layer alone. Atoms count as bonded within 1.22 times the sum of their covalent radii plus 0.1 Å, and hollows of different stacking aren't told apart. Wavenumbers are with the slab held still, so by the reduced mass the stretch of a bond to one of its atoms is too low, by up to about half where that atom is much the lighter. The layer is held still too, so the stretch of a heavy atom's bond to one of its light atoms can be several times too low. The layer serves as the surface. Its atoms stay near their places in the lowest arrangement found in which all touch the slab, and none of the slab's moves by over about 1.8 Å. Each energy is taken against that layer alone. Whatever the equation names is added to the whole layer. Whether such a layer would form, or last at a process's temperature, isn't tested here.", "the_layer_alone_in_rev-vdW-DF2": {"copies_by_their_bonds": {"Si to 2 Mo and 2 Si": 8, "Si to 1 Si": 8, "Si to 3 Mo and 3 Si": 4, "Si to 1 Mo": 4, "Si to 3 Mo and 1 Si": 4}, "contacts_of_bonding_length_between_copies": {"Si–Si": 60}}, "known_errors": ["Against 9 binding energies of H, O and small molecules on Ru, Rh and Ir, derived from measurements, the mean absolute error was 0.33 eV (29% of the mean size) in rev-vdW-DF2, 0.49 (43%) in r²SCAN+rVV10, 0.33 (29%) in optB88-vdW and 0.29 (25%) in RPBE. In rev-vdW-DF2, all of them were too strong. RPBE's error is mostly that of NH₃ and two alkanes, which it binds too weakly or not at all. In rev-vdW-DF2, 7 differences between them of over 0.2 eV (0.61 on average) were 25% off, and 100% had the right sign. So rev-vdW-DF2 missed our pass mark (0.2 eV and 25%, with differences under 50% off and 85% right in sign). Trends between faces are barely tested. No measured case had a halogen, a precursor or a large ligand, or was on Mo or a compound.", "That check is of clean faces. Among spectators only two values were checked, water's binding among O on Ru and CO's barrier to burning among O on Rh (with 0.44 of a layer, against the measured 0.5), and the mean absolute error was 0.18 eV (20% of the mean size) in rev-vdW-DF2, 0.33 (37%) in r²SCAN+rVV10, 0.18 (21%) in optB88-vdW and 0.27 (30%) in RPBE. These are too few for a pass.", "A lower arrangement may exist. A fragment that is no step's reactant has seldom had such a start.", "Of 161 random states and tops on covered faces, a search twice as long from another seed found one lower by over 0.1 eV for 29 (18%), by 1.12 eV at most, and only a higher one for 25. It found one for 1 of the 2 that had none.", "In 14 random cases with no spin in the narrower cells, VASP's r²SCAN+rVV10 gave the saddles' heights over their two ends within 0.008 eV of this program's on average (1.0% of their mean size), and 0.04 eV at worst."], "search": "The learned potential PET-MAD relaxed 112 starts, and then 96 changes to the lowest. Another learned potential relaxed the lowest again, with more starts. DFT relaxed 4 of the proposed structures.", "reaction": "5 CH4(g) → cyclo[CCHCHCHCH]* + 8 H2(g)", "its_energy_eV": {"covered": {"r²SCAN+rVV10": 5.08, "optB88-vdW": 3.78, "RPBE": 5.63, "signs": "agree"}, "clean": {"rev-vdW-DF2": 5.27, "r²SCAN+rVV10": 6.07, "optB88-vdW": 5.26, "RPBE": 6.8}}, "rise_from_the_clean_face_eV": {"r²SCAN+rVV10": -0.99, "optB88-vdW": -1.48, "RPBE": -1.17, "signs": "agree"}, "in_rev-vdW-DF2": {"bonded": "C to 1 Si (×2)", "bonded_on_the_clean_face": "C to 1 Mo and 1 Si; C to 1 Mo (×2)", "bonds_to_the_slab_Å": {"C1–Si(l)": [1.87], "C2–Si(l)": [1.95]}, "own_bonds_Å": {"C1–C2": 1.5, "C2–H3": 1.1, "C2–C4": 1.48, "C4–H5": 1.09, "C4–C6": 1.37, "C6–H7": 1.09, "C1–C8": 1.38, "C6–C8": 1.44, "C8–H9": 1.09}, "bader_charge_e": -1.28, "bader_charges_e": {"C1": -0.76, "C2": -0.59, "H3": 0.07, "C4": -0.05, "H5": 0.04, "C6": -0.03, "H7": 0.04, "C8": -0.04, "H9": 0.03}, "work_function_eV": {"the_layer_alone": 4.52, "with_it": 4.26}, "structure_Å": "C1 0.00 0.00 3.83; C2 1.48 0.21 3.97; H3 1.83 1.26 3.95; C4 1.87 -0.60 5.14; H5 2.88 -0.64 5.54; C6 0.77 -1.26 5.61; H7 0.74 -1.95 6.46; C8 -0.37 -0.90 4.81; H9 -1.37 -1.31 4.95; Si(l) -1.11 0.62 2.46; Si(l) 2.21 -0.59 2.36"}, "doubts": ["Some of these results are doubtful; see the notes after them."], "notes_on_the_results": {"doubts": ["cyclo[CCHCHCHCH]* moves distant atoms of the slab or the layer by up to 1.59 Å, so its energy may include a change of the face itself.", "In rev-vdW-DF2 2 of 4 starts of cyclo[CCHCHCHCH]* didn't stay as they were. The lowest of those moved an atom of the surface by 1.8 Å, 0.39 eV above the given state.", "The layer itself may not last. In rev-vdW-DF2 a structure of it in which a copy rose out of contact with the slab lay 0.97 eV lower, and was set aside."]}, "run_times": ["a search for a fragment's layers with the learned potential PET-MAD (104 atoms): 2,033 s on 16 vCPUs (AMD EPYC).", "anneals by molecular dynamics, and relaxations with a learned potential, and not DFT (100 atoms): 120 s on one shared H100.", "relaxations with a learned potential, and not DFT, 2 runs (100 to 109 atoms): 1 to 18 s each on one shared H100.", "rev-vdW-DF2 relaxation of a slab in our DFT code, 8 runs (100 to 109 atoms): 78 to 536 s each on 16 vCPUs (AMD EPYC, Intel Xeon).", "rev-vdW-DF2 single point on a slab in our DFT code, with a search for lower electronic states, 4 runs (100 to 109 atoms): 54 to 585 s each on 16 vCPUs (AMD EPYC, Intel Xeon).", "a search for a fragment's poses with the learned potential PET-MAD (109 atoms): 1,693 s on 16 vCPUs (AMD EPYC).", "r²SCAN+rVV10 single point on a slab in our DFT code, with a search for lower electronic states, 2 runs (100 to 109 atoms): 200 to 635 s each on 16 vCPUs (AMD EPYC, Intel Xeon).", "optB88-vdW single point on a slab in our DFT code, with a search for lower electronic states, 2 runs (100 to 109 atoms): 47 to 135 s each on 16 vCPUs (AMD EPYC, Intel Xeon).", "RPBE single point on a slab in our DFT code, with a search for lower electronic states, 2 runs (100 to 109 atoms): 55 to 184 s each on 16 vCPUs (AMD EPYC, Intel Xeon).", "rev-vdW-DF2 force constants of an adsorbate by finite differences in our DFT code, 2 runs (109 atoms): 636 to 1,016 s each on 16 vCPUs (AMD EPYC, Intel Xeon)."]}